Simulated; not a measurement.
{"formula": "Bi4V2O11", "space_group": "C2", "property": "electric field gradients and quadrupole couplings", "method": {"name": "r²SCAN", "program": "dft", "known_error": "In our tests on 74 crystals, 83 quadrupole couplings of various elements lay typically 10% from the measured ones, and within 25% four times in five, though small ones can be far off."}, "notes": ["The gradients are for atoms at rest. Vzz is the tensor's principal value of largest size. A coupling is the size of eQVzz/h, for the isotope's tabulated quadrupole moment Q (Stone, IAEA, INDC(NDS)-0833, 2021, and for Bi arXiv:2503.19488). A site's number counts its element's sites in the structure's order. The gradients are calculated with harder PAW data than usual, which can change the gradients at elements other than Bi by about a tenth.", "Spin–orbit coupling is left out, which can move the gradients at and beside Bi. In our tests it moved some heavy elements' by next to nothing, and Bi's in Bi₂Se₃ by over half.", "The remaining notes are on the crystal's structure and ground state.", "The gap in r²SCAN is typically 20 to 30% too narrow, by our tests."], "caution": "Some of these results are doubtful; see the notes after them.", "values": {"sites": {"Bi1": {"Vzz_1e21_V_per_m2": -25.7, "asymmetry": 0.51, "Vzz_axis": "at 31° to its shortest bond (to O)", "isotope": "209Bi", "quadrupole_coupling_size_MHz": 262, "highest_NQR_line_MHz": 42.8}, "Bi2": {"Vzz_1e21_V_per_m2": -32.7, "asymmetry": 0.21, "Vzz_axis": "at 21° to its shortest bond (to O)", "isotope": "209Bi", "quadrupole_coupling_size_MHz": 333, "highest_NQR_line_MHz": 55.4}, "Bi3": {"Vzz_1e21_V_per_m2": -47.7, "asymmetry": 0.54, "Vzz_axis": "at 43° to its shortest bond (to O)", "isotope": "209Bi", "quadrupole_coupling_size_MHz": 486, "highest_NQR_line_MHz": 79.1}, "Bi4": {"Vzz_1e21_V_per_m2": -32.6, "asymmetry": 0.46, "Vzz_axis": "at 40° to its shortest bond (to O)", "isotope": "209Bi", "quadrupole_coupling_size_MHz": 333, "highest_NQR_line_MHz": 54.5}, "V1": {"Vzz_1e21_V_per_m2": -11.7, "asymmetry": 0.12, "isotope": "51V", "quadrupole_coupling_size_MHz": 14.7, "highest_NQR_line_MHz": 3.14}, "V2": {"Vzz_1e21_V_per_m2": 4.18, "asymmetry": 0.66, "isotope": "51V", "quadrupole_coupling_size_MHz": 5.26, "highest_NQR_line_MHz": 1.08}, "V3": {"Vzz_1e21_V_per_m2": -4.04, "asymmetry": 0.64, "isotope": "51V", "quadrupole_coupling_size_MHz": 5.08, "highest_NQR_line_MHz": 1.04}, "O1": {"Vzz_1e21_V_per_m2": 2.77, "asymmetry": 0.55, "isotope": "17O", "quadrupole_coupling_size_MHz": 1.72, "highest_NQR_line_MHz": 0.489}, "O2": {"Vzz_1e21_V_per_m2": 4.58, "asymmetry": 0.5, "isotope": "17O", "quadrupole_coupling_size_MHz": 2.84, "highest_NQR_line_MHz": 0.815}, "O3": {"Vzz_1e21_V_per_m2": -2.77, "asymmetry": 0.73, "isotope": "17O", "quadrupole_coupling_size_MHz": 1.71, "highest_NQR_line_MHz": 0.474}, "O4": {"Vzz_1e21_V_per_m2": 3.25, "asymmetry": 0.65, "isotope": "17O", "quadrupole_coupling_size_MHz": 2.01, "highest_NQR_line_MHz": 0.564}, "O5": {"Vzz_1e21_V_per_m2": 3.45, "asymmetry": 0.5, "isotope": "17O", "quadrupole_coupling_size_MHz": 2.14, "highest_NQR_line_MHz": 0.613}, "O6": {"Vzz_1e21_V_per_m2": -1.25, "asymmetry": 0.72, "isotope": "17O", "quadrupole_coupling_size_MHz": 0.777, "highest_NQR_line_MHz": 0.215}, "O7": {"Vzz_1e21_V_per_m2": 2.25, "asymmetry": 0.65, "isotope": "17O", "quadrupole_coupling_size_MHz": 1.39, "highest_NQR_line_MHz": 0.39}, "O8": {"Vzz_1e21_V_per_m2": -3.38, "asymmetry": 0.79, "isotope": "17O", "quadrupole_coupling_size_MHz": 2.09, "highest_NQR_line_MHz": 0.573}, "O9": {"Vzz_1e21_V_per_m2": -2.22, "asymmetry": 0.72, "isotope": "17O", "quadrupole_coupling_size_MHz": 1.37, "highest_NQR_line_MHz": 0.38}, "O10": {"Vzz_1e21_V_per_m2": -4.29, "asymmetry": 0.94, "isotope": "17O", "quadrupole_coupling_size_MHz": 2.65, "highest_NQR_line_MHz": 0.709}, "O11": {"Vzz_1e21_V_per_m2": -4.11, "asymmetry": 0.65, "isotope": "17O", "quadrupole_coupling_size_MHz": 2.54, "highest_NQR_line_MHz": 0.714}}}, "structure": {"cell": {"a": 15.273, "b": 5.555, "c": 11.066, "beta": 90.24}, "sites": [["Bi", "4c", 0.1644, 0, 0.2597], ["Bi", "4c", 0.163, 0.5507, 0.5011], ["Bi", "4c", 0.1675, 0.5872, 0.9893], ["Bi", "4c", 0.1767, 0.0032, 0.7467], ["V", "2a", 0, 0.0439, 0], ["V", "2b", 0, 0.0742, 0.5], ["V", "4c", 0.0067, 0.514, 0.2226], ["O", "4c", 0.0087, 0.2366, 0.3708], ["O", "4c", 0.0221, 0.2429, 0.1213], ["O", "4c", 0.0268, 0.7195, 0.1131], ["O", "4c", 0.0863, 0.6207, 0.3171], ["O", "4c", 0.0969, 0.9175, 0.5192], ["O", "4c", 0.0985, 0.5746, 0.7418], ["O", "4c", 0.1083, 0.9646, 0.9603], ["O", "4c", 0.2412, 0.2724, 0.1312], ["O", "4c", 0.2438, 0.263, 0.3742], ["O", "4c", 0.2402, 0.7685, 0.1317], ["O", "4c", 0.2466, 0.7624, 0.3769]], "relaxed_in": "r²SCAN", "starting_structure": "a calculated one from the Alexandria database"}, "ground_state": {"method": "r²SCAN", "program": "dft", "energy_above_hull_meV_per_atom": 33, "magnetic_order": "none"}, "notes_on_the_results": {"notes": ["By Löwdin's projections, Bi2's p orbital along the axis of Vzz holds 0.59 electrons, and the two across it 0.50 each on average; Bi3's p orbital along the axis of Vzz holds 0.63 electrons, and the two across it 0.50 each on average; Bi4's p orbital along the axis of Vzz holds 0.60 electrons, and the two across it 0.51 each on average. These counts move charge from anions to cations, so they compare only between sites with like neighbours, and to about 0.03 electron. In our tests an imbalance of under 0.2 electron followed the gradient poorly.", "Where the asymmetry is near 1, Vzz's sign and axis say little.", "The remaining notes are on the crystal's structure and ground state.", "Such an estimate is often off by about 10 meV per atom. The estimate rests on a structure that a learned potential relaxed, and DFT didn't.", "Another structure of this formula, one from the Materials Project in space group P2_1/c, lies 27 meV per atom below the crystal."]}, "run_times": {"this_property": ["r²SCAN single point with electric field gradients (34 atoms, 96 k-points, 800 eV cutoff): 1.7 min on 16 vCPUs (AMD EPYC).", "r²SCAN single point (34 atoms, 96 k-points): 51 s on 16 vCPUs (AMD EPYC).", "Together these used 41 vCPU-minutes."]}}